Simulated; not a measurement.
{"formula": "RhIrAs6", "space_group": "C2/m", "property": "relaxed structure and formation energy", "method": {"name": "r²SCAN", "program": "dft", "known_error": "On compounds other than oxides and halides in our tests, it missed measured formation enthalpies by 0.06 eV per atom and volumes by 1.6% on average. Its competing phases and elements may have used any of our builds. Put on one zero, their energies agreed within 0.13 meV per atom in nine of ten, but about one magnetic run in fifty ended in another state."}, "notes": ["A learned potential took the relaxation's first steps, and DFT finished it. No distortion of lower symmetry was looked for, except any that an order of spins or orbitals brings, so the crystal may be unstable against one.", "The values with spin–orbit coupling rest on a further run, with no atom moved. All the others leave it out.", "The hull is built from a list of measured and predicted phases of these elements, in the same method. Most of those were relaxed by a learned potential and then loosely by DFT, which in a few left the potential's cell as it was.", "In our tests the cohesive energies of 22 transition metals missed by 0.4 eV per atom on average, and a compound carries its elements' errors in proportion.", "A label such as As1 counts that element's sites, in the structure's order.", "The formation energy is relative to fcc Rh, fcc Ir and black As (not its usual form).", "Our list of phases has no other structure of this formula, so none was compared."], "caution": "Some of these results are doubtful; see the notes after them.", "structure": {"cell": {"a": 12.032, "b": 8.506, "c": 8.509, "beta": 134.99}, "sites": [["Rh", "4e", 0.25, 0.25, 0], ["Ir", "4f", 0.25, 0.25, 0.5], ["As", "4i", 0.1521, 0, 0.5073], ["As", "4i", 0.1514, 0, 0.7973], ["As", "8j", 0.0005, 0.3546, 0.6523], ["As", "8j", 0.1454, 0.1518, 0.145]], "relaxed_in": "r²SCAN", "before_relaxation": {"source": "a guess, made by putting other elements into another crystal's structure, and relaxing or resizing it with learned potentials", "space_group": "C2/m", "cell": {"a": 12.026, "b": 8.5, "c": 8.504, "beta": 135}, "sites": [["Rh", "4e", 0.25, 0.25, 0], ["Ir", "4f", 0.25, 0.25, 0.5], ["As", "4i", 0.1525, 0, 0.5077], ["As", "4i", 0.1516, 0, 0.7971], ["As", "8j", 0.0011, 0.3548, 0.6531], ["As", "8j", 0.1452, 0.152, 0.144]]}}, "values": {"formation_energy_eV_per_atom": -0.495, "energy_above_hull_meV_per_atom": 0, "cohesive_energy_eV_per_atom": 4.22, "band_gap_eV": 0.0, "states_at_fermi_level_per_eV_per_atom": 0.001, "unenhanced_sommerfeld_coefficient_mJ_per_K2_per_mol_of_atoms": 0.003, "density_g_per_cm3": 8.03, "volume_Å3_per_atom": 19.25, "magnetic_order": "none", "formation_energy_with_spin_orbit_eV_per_atom": -0.492, "band_gap_with_spin_orbit_eV": 0.0, "states_at_fermi_level_with_spin_orbit_per_eV_per_atom": 0.001, "dimensions_of_bonding": 3, "is_polar": false, "nearest_neighbours_Å": {"Ir–As": 2.45, "Rh–As": 2.45}, "neighbours": {"Rh": "6 As at 2.45 Å [RhAs₆ octahedron, angles 84 to 96°]", "Ir": "6 As (2 at 2.45 and 4 at 2.46 Å) [IrAs₆ octahedron, angles 84 to 96°]", "As1": "2 Ir at 2.45 Å and 2 As at 2.47 and 2.58 Å", "As2": "2 Rh at 2.45 Å and 2 As at 2.47 and 2.58 Å", "As3": "1 Rh at 2.45 Å, 1 Ir at 2.46 Å and 2 As at 2.47 and 2.58 Å", "As4": "1 Rh at 2.45 Å, 1 Ir at 2.46 Å and 2 As at 2.47 and 2.58 Å"}, "lowest_mixture_of_other_formulas": [{"formula": "IrAs3", "space_group": "Im-3", "share_of_atoms": 0.5, "formation_energy_eV_per_atom": -0.495, "structure_is_from": "the Materials Project"}, {"formula": "RhAs3", "space_group": "Im-3", "share_of_atoms": 0.5, "formation_energy_eV_per_atom": -0.493, "structure_is_from": "the Materials Project"}], "energy_above_that_mixture_meV_per_atom": -1}, "notes_on_the_results": {"notes": ["The states at the Fermi level are averaged over about 0.1 eV. The mesh of k-points doesn't resolve so few, so they and the Sommerfeld coefficient are only rough.", "Through its 6 As, Rh shares corners with 2 Rh (Rh–As–Rh 120°) and 4 Ir. Through its 6 As, Ir shares corners with 4 Rh and 2 Ir (Ir–As–Ir 120°).", "The relaxed crystal is itself among the listed phases, one built by analogy with a form of RhIrSb₆.", "No moments survive from a start with parallel spins.", "Any gap is under 0.05 eV, as the valence and conduction bands touch or nearly do.", "With spin–orbit coupling it has no gap, as the valence and conduction bands touch. Without it there is none, as they overlap by at least 0.02 eV.", "Its bands, in r²SCAN, touch or overlap only slightly, and that functional can close a real gap."]}, "run_times": {"relaxation_and_ground_state": ["The learned potential PET-MAD, first guess at the structure, which DFT may not use (16 atoms): 23 s on 4 vCPUs (Intel Xeon).", "r²SCAN single point, 4 runs (16 atoms): from 11 s (32 k-points, light settings) to 65 s (108 k-points) on 4 vCPUs (Intel Xeon), summing to 2.2 min.", "r²SCAN single point (16 atoms, 192 k-points): 25 s on 16 vCPUs (Intel Xeon).", "r²SCAN relaxation (16 atoms, 4×4×4 k-mesh, 6 steps): 13 s on 16 vCPUs (AMD EPYC).", "r²SCAN single point with band energies, 2 runs (16 atoms, 72 k-points): 12 s (bands at 27 k-points) and 15 s (bands at 152 k-points) on 16 vCPUs.", "r²SCAN single point with band energies, 2 runs (16 atoms, 72 k-points): 30 s (bands at 6 k-points) and 34 s (bands at 11 k-points) on 4 vCPUs (Intel Xeon).", "r²SCAN single point with density of states (16 atoms, 4×4×4 k-mesh, 8×8×8 k-mesh for the density of states): 18 s on 16 vCPUs (AMD EPYC).", "r²SCAN+SOC single point with density of states (16 atoms, 4×4×4 k-mesh, 8×8×8 k-mesh for the density of states): 15 min on 16 vCPUs (Intel Xeon).", "r²SCAN+SOC single point with band energies (16 atoms, 4×4×4 k-mesh, bands at 14 k-points): 21 s on 16 vCPUs (AMD EPYC).", "Together these used 4.7 vCPU-hours."]}}